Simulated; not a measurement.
{"formula": "NiIrZnGa", "space_group": "F-43m", "property": "magnetic moments under pressure", "method": {"name": "r²SCAN, from cells of slightly less and more volume with the shape and atoms relaxed, at 0 K", "program": "dft", "known_error": "In our tests of r²SCAN on three strongly magnetic metals, the net moment's fall with pressure was within 12% of the measured one in two of them, but three times too small in YFe₂, and in 29 crystals whose d ln m/d ln V was 1 or more, another meta-GGA found no magnetic order in half, and typically differed by a factor of two in the rest."}, "notes": ["The values leave out spin–orbit coupling."], "caution": "Some of these results are doubtful; see the notes after them.", "structure": {"cell": {"a": 5.903}, "sites": [["Ni", "4a", 0, 0, 0], ["Ir", "4b", 0.5, 0.5, 0.5], ["Zn", "4c", 0.25, 0.25, 0.25], ["Ga", "4d", 0.75, 0.75, 0.75]], "relaxed_in": "r²SCAN", "starting_structure": "a calculated one from the Alexandria database"}, "values": {"log_moment_slope_with_log_volume": null, "hydrostatic_bulk_modulus_GPa": 200}, "ground_state": {"method": "r²SCAN", "program": "dft", "energy_above_hull_meV_per_atom": 10, "magnetic_order": "ferromagnetic", "kind_of_order_is_decided_in_this_method": false}, "notes_on_the_results": {"notes": ["With 2% less and more volume (steps of 0.02 in ln V), and the shape and atoms relaxed, in the same magnetic order, the pressure changes by +4.24 and −3.78 GPa, which is a bulk modulus of 200 GPa.", "The moments are too weak for a slope, at 0.043 μB per atom. From the squeezed cell to the stretched one, the integral of the spin density's size is 0.000, 0.043 and 0.081 μB per atom.", "Its elastic constants didn't settle whether the structure is mechanically stable, and these results are for it with its symmetry kept.", "The remaining notes are on the crystal's structure and ground state.", "The magnetic order is undecided, since the lowest states are too close to rank with confidence. DFT often gives a metal weak moments that the real one lacks, so this one's may not be real."]}, "run_times": {"this_property": ["r²SCAN relaxation in a fixed cell, 4 runs (4 atoms, 16×16×16 k-mesh, spin-polarised, 1 step): 11 to 16 s each on 16 vCPUs (AMD EPYC), summing to 53 s."]}}